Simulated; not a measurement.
{"formula": "Ca2MgSn5", "space_group": "Pbam", "property": "plasma frequency and Fermi velocity", "method": {"name": "r²SCAN", "program": "The DFT code and BoltzTraP2 26.3.1", "known_error": "In our tests on 28 metals, its plasma frequencies missed the measured ones by 13% in the median and were mostly too high, most of all in the magnets Fe and FeSn, at 1.7 and 2.6 times the measured."}, "notes": ["BoltzTraP2 interpolated the bands from 4142 irreducible k-points. The sums over the Fermi surface are at 300 K, without spin–orbit coupling. The plasma frequency is Drude's, unscreened. All electrons are taken to have one mean free path λ, which isn't calculated. Correlations that make electrons heavier are left out.", "The remaining notes are on the crystal's structure and ground state.", "r²SCAN puts grey tin, the reference for Sn, about 0.1 eV per atom too far below white tin, the metal (against the real difference in Mehl et al., arXiv:2010.07168). So a metal's formation energy can be about 0.1 eV too high for each Sn atom, as our fit to measured intermetallics also finds, with a wide scatter. That changes its energy above the hull only where elemental Sn is a competing phase."], "values": {"plasma_frequency_eV": 4.46, "rms_fermi_velocity_1e5_m_per_s": 6.98, "resistivity_times_mean_free_path_1e-16_ohm_m2": 18.9, "lowest_plasma_frequency_eV": 4.28, "highest_plasma_frequency_eV": 4.62, "resistivity_times_mean_free_path_along_best_axis_1e-16_ohm_m2": 18.3, "resistivity_times_mean_free_path_along_worst_axis_1e-16_ohm_m2": 20.0}, "structure": {"cell": {"a": 6.559, "b": 13.16, "c": 4.821}, "sites": [["Ca", "4g", 0.2218, 0.3676, 0], ["Mg", "2b", 0, 0, 0.5], ["Sn", "2d", 0, 0.5, 0.5], ["Sn", "4g", 0.2228, 0.1171, 0], ["Sn", "4h", 0.0148, 0.757, 0.5]], "relaxed_in": "r²SCAN", "starting_structure": "a calculated one from the Alexandria database"}, "ground_state": {"method": "r²SCAN", "program": "dft", "energy_above_hull_meV_per_atom": 80, "magnetic_order": "none"}, "notes_on_the_results": {"notes": ["The plasma frequency is 4.62 eV along a, 4.46 along b and 4.28 along c, with a root mean square of 4.46. On their own k-mesh, these sums have 0.41 states per eV and atom at the Fermi level.", "The resistivity times λ is 18.3 × 10⁻¹⁶ Ω m² along a, 18.6 along b and 20.0 along c, with a harmonic mean of 18.9."]}, "run_times": {"this_property": ["r²SCAN single point with band energies, 13 runs (16 atoms, 96 k-points): from 10 s (bands at 42 k-points) to 6.6 min (bands at 1,540 k-points) on 16 vCPUs, summing to 18 min.", "BoltzTraP2, band interpolation and Boltzmann transport, 5 runs (16 atoms): from 5 s (7 bands, 42 irreducible k-points) to 18 s (8 bands, 1,540 irreducible k-points) on 4 vCPUs, summing to 43 s.", "BoltzTraP2, band interpolation and Boltzmann transport (16 atoms, 8 bands, 4,142 irreducible k-points): 56 s on 32 vCPUs (AMD EPYC).", "Together these used 5.2 vCPU-hours."]}}